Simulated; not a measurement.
{"conductor": "Rh (fcc)", "boundary": "Σ7 (321)[-111] symmetric tilt boundary", "disorientation_deg": 38.2, "series": ["The resistance of grain boundaries in Rh (fcc): symmetric tilt about [-111]", "The resistance of grain boundaries in Rh (fcc): symmetric tilt about [11-2]", "The resistance of the Σ7 (321)[-111] symmetric tilt boundary in cubic conductors"], "method": "Landauer transmission at zero bias between two semi-infinite perfect crystals, from plane-wave PAW DFT in our DFT code, in r²SCAN, PBEsol and LAK (the meta-GGA of Lebeda, Aschebrock and Kümmel), all on one structure. The junction's potential comes from a slab of 96 atoms, with about 15 Å or more of each crystal, k-points that span 38 Å or more, a Gaussian smearing of 0.1 eV and no search for lower electronic states. The program then solved that slab again with Fermi–Dirac occupations at 300 K, on k-points that it chose for an error of 1% in the resistance (128 inequivalent ones in r²SCAN, where the table of runs counts the first run's). Each crystal's potential comes from a bulk run of its own. The plane waves fade out smoothly around 450 eV in r²SCAN, 360 eV in PBEsol and 570 eV in LAK. The conductance per area, G, is averaged over the electrons' energies at 300 K, with the atoms at rest, and is summed over 493 inequivalent k-points in r²SCAN, which the program refined. With G₁ and G₂ the perfect crystals' ballistic conductances, the specific resistance is 1/G − (1/G₁ + 1/G₂)/2, a formula that takes the arriving electrons' directions to be randomised. 1 fΩ m² is 10⁻¹⁵ Ω m².", "structure_found_by": "The clean boundary is flat, ordered and at 0 K. 1,778 trials on interatomic potentials, ranked by the learned potential PET-MAD, proposed its forms. r²SCAN relaxed the best in a periodic bicrystal, whose boundaries are about 12 Å apart, and this is the lowest that ended soundly, or the simplest that ties with it. It was then set between two perfect crystals at r²SCAN's lattice, which were held at the offset of that bicrystal's grains, and r²SCAN relaxed the 19 Å between them again, in a slab with about 7 Å or more of each.", "tests": "On 15 ordered grain boundaries in 11 conductors, 25 Å of each crystal in the slab changed the resistance by at most 0.5%. Relaxing a region about 10 Å thicker around each of those boundaries changed its resistance by at most 2%. As a second code, SIESTA with TBtrans repeated 200 of our smaller ordered boundaries in PBEsol, on the same structures and by the same formula. Of those, 95 had a guest, and 183 were drawn at random. It gave no result on 2 more. Our DFT code's whole resistance differed from SIESTA's by a median 1.3%, and by at most 20%.", "lab_check": "This method missed its lab check. As a share of what measured polycrystals show for each boundary crossed, which is itself uncertain by up to twofold, the median resistance of clean coincidence boundaries was about 90% in Al, 20% in Cu and 20% in Ni. Against less certain measurements it was about 50% in Au and 80% in Mo. Aluminium's coherent twin resisted 9 times as much as in its one measurement, in each of two programs. Earlier studies by this method missed too, as real boundaries in bulk metals resisted more than the calculated ones.", "results": {"r²SCAN": {"specific_resistance_fOhm_m2": 0.504, "conductance_per_fOhm_m2": 1.067, "perfect_crystal's_ballistic_conductance_per_fOhm_m2": 2.31, "percent_of_channels_reflected": 53.8, "program's_estimate_of_the_k_sum's_error_in_the_conductance_percent": 0.8}, "PBEsol": {"specific_resistance_fOhm_m2": 0.508, "conductance_per_fOhm_m2": 1.06, "perfect_crystal's_ballistic_conductance_per_fOhm_m2": 2.29, "percent_of_channels_reflected": 53.8, "program's_estimate_of_the_k_sum's_error_in_the_conductance_percent": 0.9}, "LAK": {"specific_resistance_fOhm_m2": 0.495, "conductance_per_fOhm_m2": 1.081, "perfect_crystal's_ballistic_conductance_per_fOhm_m2": 2.32, "percent_of_channels_reflected": 53.5, "program's_estimate_of_the_k_sum's_error_in_the_conductance_percent": 0.8}}, "range_across_methods_as_percent_of_their_mean": 2.5, "resistivity_that_one_such_boundary_across_a_line_every_10_nm_would_add_uOhm_cm": {"r²SCAN": 5.04, "PBEsol": 5.08, "LAK": 4.95}, "copper_calculated_likewise": {"boundary": "Σ7 (321)[-111] symmetric tilt boundary", "specific_resistance_fOhm_m2": {"r²SCAN": 0.158, "PBEsol": 0.157, "LAK": 0.163}, "this_boundary's_over_that": {"r²SCAN": 3.2, "PBEsol": 3.2, "LAK": 3.0}}, "the_boundary": {"about": "In r²SCAN, for the clean boundary in the periodic bicrystal. A bond joins atoms within 3.24 Å. An atom is disturbed if its neighbours lie, as a root mean square, over a tenth of the shortest bond from their places in either grain.", "lattice_constants_A": [3.801, 3.801, 3.801], "energy_J_m2": 1.349, "excess_volume_A3_per_A2": 0.25, "repeat's_area_A2": 27.0, "the_boundary's_plane_is": "a glide plane", "disturbed_atoms_per_nm2": 37.0, "net_bonds_missing_per_nm2": 22.2, "shortest_distances_A": {"bicrystal": {"Rh–Rh": 2.48}, "bulk": {"Rh–Rh": 2.69}}}, "its_electrons": {"method": "r²SCAN", "percent_reflected_at_0.15_eV_below_the_Fermi_level_at_it_and_0.15_eV_above": [54, 54, 53], "least_and_most_Bader_charge_e": {"between_the_crystals": {"Rh": [-0.03, 0.02]}, "in_the_lower_crystal": {"Rh": 0.0}}}, "structure": {"repeat_in_the_plane_A": [[4.3886, 4.1051, 0.0], [-2.1943, 4.1051, 0.0]], "lower_crystal": {"fills_the_heights_below_A": 3.172, "vectors_A": [[-2.1943, 4.1051, 0.0], [-4.3886, -4.1051, 0.0], [0.0, -2.639, 0.5079]], "atoms_A": [["Rh", 0.549, 3.372, 5.965]]}, "atoms_between_A": [["Rh", 0.547, 4.256, 3.419], ["Rh", 0.541, 1.613, 3.939], ["Rh", -1.65, 3.085, 4.439], ["Rh", 2.737, 4.547, 4.957], ["Rh", 0.542, 6.015, 5.456], ["Rh", 0.54, 3.377, 5.954], ["Rh", 0.547, 0.741, 6.48], ["Rh", 2.737, 6.314, 6.974], ["Rh", 2.737, 3.668, 7.481], ["Rh", 0.544, 5.13, 7.993], ["Rh", 0.545, 2.486, 8.506], ["Rh", -1.634, 3.964, 9.029], ["Rh", 2.746, 5.435, 9.492], ["Rh", 2.733, 2.767, 10.013], ["Rh", 0.58, 4.254, 10.54], ["Rh", 0.555, 1.671, 11.059], ["Rh", 2.625, 7.021, 11.594], ["Rh", 2.817, 4.535, 11.914], ["Rh", -0.474, 4.535, 12.962], ["Rh", 1.528, 2.915, 13.281], ["Rh", 1.652, 5.776, 13.816], ["Rh", 3.871, 4.254, 14.335], ["Rh", -0.558, 2.767, 14.863], ["Rh", -0.545, 5.435, 15.383], ["Rh", 1.657, 3.964, 15.847], ["Rh", 1.642, 6.592, 16.37], ["Rh", -0.553, 1.025, 16.883], ["Rh", -0.555, 3.668, 17.394], ["Rh", 1.64, 2.209, 17.902], ["Rh", 1.645, 4.846, 18.396], ["Rh", 1.638, 7.483, 18.922], ["Rh", -0.555, 1.91, 19.42], ["Rh", -0.554, 4.547, 19.918], ["Rh", 1.642, 3.085, 20.436], ["Rh", 1.638, 5.718, 20.937], ["Rh", 3.838, 4.256, 21.456]], "upper_crystal": {"fills_the_heights_above_A": 21.704, "vectors_A": [[2.1943, -4.1051, 0.0], [4.3886, 4.1051, 0.0], [0.0, 2.639, 0.5079]], "atoms_A": [["Rh", 1.646, 4.838, 18.403]]}}, "run_times": ["r²SCAN relaxation between two leads, in our DFT code (64 atoms): 12 s on one H200.", "r²SCAN transmission in our DFT code (96 atoms): 174 s on one H200.", "PBEsol transmission in our DFT code (96 atoms): 134 s on one H200.", "LAK transmission in our DFT code (96 atoms): 239 s on one H200."]}